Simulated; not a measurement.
{"material": "amorphous SiO₂/largely crystalline HfO₂ with an oxide layer of 50% Mo and 50% Tm", "family": "dipole layers between amorphous silica and largely crystalline hafnia", "design": {"dopant": "Mo", "codopant": "Tm", "share": 50}, "added_cations_1e14_per_cm2": {"Mo": 3.63, "Tm": 3.63}, "method": "Learned potentials made this structure. NEP89 quenched the two films, and PET-MAD relaxed them, and then, with every mass set to 25 u, melted the middle of the stack at 5000 K, held it at 3200 K for 4.5 ps, cooled it to 1400 K in 9 ps and then to 100 K, and relaxed it. r²SCAN in our DFT code at 500 eV (PAW, Γ point, dipole correction) then relaxed it for up to 12 steps, towards 0.12 eV/Å. Atoms tagged 0 stayed where the potentials put them, and those tagged 2 moved as one body. The undoped stacks' and crystalline oxides' values were calculated beforehand in our DFT code, with the same PAW files. A threshold shift is the vacuum step of a blank, which is the same stack with a layer of HfO₂, less this stack's. The learned potential is poor for open 4f shells, so it melted Lu in place of Tm, and only the DFT relaxation tells the two apart. There Tm is trivalent, with its 4f electrons held in the core, so their levels are left out of the gap.", "check_against_measurements": "This method missed its check: for six elements, differences between mean shifts were 0.32 V off, where 0.25 was allowed and predicting no change gives 0.44. That supports a large change's direction, and not its size. The other quantities are unchecked. No measured shift was compared for Mo. No measured shift was compared for Tm.", "limits": "There is no silicon channel, gate metal or fixed charge, and the layer was put at the interface by hand. The potentials have no explicit long-range electrostatics. PET-MAD's energies favour large dipoles more than r²SCAN's do, so it probably exaggerates differences between layers. The slab's free faces can set its gap. The melt's height is fixed by an assumed volume for each oxide, which the added thickness mostly repeats.", "note": "This is one small glass. Its step scatters from glass to glass by 0.6 to 1.2 V, depending on the layer, so only the mean of many is a prediction. A state's shares are as our DFT code divides it among the atoms, and another division would give other shares.", "caution": "Some of these results are doubtful; see the notes after them.", "zero_of_the_shifts": "The blank only adds HfO₂ to HfO₂, which should shift nothing, yet its vacuum step lies 0.26 ± 0.05 V from that of the stack with no layer, for an unknown cause. So the zero of these shifts is unsure by about that much, and those from the blank were mostly more negative than the measured ones. This layer's mean shift is negative from the blank and positive from the stack with no layer, so the calculation doesn't show which way it moves a threshold.", "threshold_shift_of_all_cells_V": {"mean": -0.023, "standard_error": 0.073, "cells": 126, "mean_from_the_stack_with_no_layer": 0.239}, "r2SCAN": {"vacuum_step_hafnia_less_silica_eV": -0.433, "slab_gap_eV": 2.121, "highest_filled_state_shares": {"Si": 0.0, "O": 0.95, "Hf": 0.04, "Tm": 0.01, "Mo": 0.0}, "lowest_empty_state_shares": {"Si": 0.02, "O": 0.39, "Hf": 0.0, "Tm": 0.01, "Mo": 0.58}, "threshold_shift_V": -1.659, "largest_force_left_eV_per_angstrom": 0.093, "dopants": {"Mo": {"effective_coordination_number": 4.06, "oxygen_bond_angstrom": 1.786, "share_of_its_oxygens_on_Si": 0.41, "share_of_its_oxygens_on_Hf": 0.12}, "Tm": {"effective_coordination_number": 4.74, "oxygen_bond_angstrom": 2.143, "share_of_its_oxygens_on_Si": 0.33, "share_of_its_oxygens_on_Hf": 0.39}}, "Si_O_Si_bridges": 41, "oxygens_on_one_Si": 14, "O_O_bonds": 0}, "structure_from_the_learned_potentials": {"cell_angstrom": [10.5, 10.5, 30.0], "elements": "Si O Si Si Si O O O O Si O O Si O O O O O Si O O Si O O Si Si O Si O Si O O O O Si O O Si O Si O O O Si Si O Si Si Si O Si O O O Si O O O O O O O O Si O O O O O Si O O O Hf Hf Hf Hf Hf Hf O Hf O Hf O O O O O Hf Hf O O O O Hf O O O Hf O O O O O Hf O O O O Hf Hf Hf Hf O O O O O O O O Hf O Hf O O O Hf O O O O Hf O O O O Hf O Hf O O Hf O O O Tm Mo O O O O O Mo Mo O O O Tm O Tm Tm Mo O O O O O O O", "tags": "11110110001110111110001100100110001001000111100100111100011001000011011112122121111121212221122221111212121121221211221111211221112211222222122211111111111111111111111111", "positions_angstrom": [[7.799, 8.116, 12.159], [6.02, 0.909, 14.177], [5.324, 8.7, 10.921], [2.172, 7.064, 9.534], [8.864, 7.868, 6.447], [7.492, 3.222, 11.299], [1.289, 5.747, 9.876], [5.533, 2.681, 6.784], [7.373, 4.471, 6.144], [2.384, 2.802, 9.0], [5.563, 7.931, 17.315], [9.542, 4.358, 10.332], [0.247, 7.658, 15.663], [10.433, 10.126, 8.675], [6.128, 7.985, 9.691], [8.681, 1.27, 9.842], [8.522, 8.082, 10.676], [3.377, 1.753, 9.791], [7.652, 7.485, 9.422], [9.747, 3.645, 5.496], [7.304, 3.575, 8.588], [9.928, 2.061, 5.876], [4.419, 7.737, 11.846], [0.332, 9.196, 15.008], [4.35, 5.27, 8.904], [6.373, 3.944, 7.295], [2.074, 7.918, 10.921], [0.784, 9.171, 7.663], [3.167, 4.187, 8.785], [0.022, 5.13, 13.754], [0.714, 4.817, 12.297], [6.188, 0.344, 5.766], [8.029, 0.079, 7.611], [1.421, 7.861, 8.349], [0.612, 4.526, 10.683], [2.064, 2.247, 7.537], [4.922, 0.519, 8.118], [7.51, 1.708, 10.88], [10.311, 8.581, 6.526], [8.949, 4.845, 6.277], [3.718, 6.763, 8.984], [8.513, 8.92, 13.357], [10.396, 6.644, 14.381], [8.515, 4.563, 9.126], [4.664, 0.798, 9.674], [1.906, 10.106, 6.98], [2.13, 1.106, 6.403], [5.825, 8.052, 15.767], [5.07, 1.144, 6.618], [5.334, 5.141, 7.636], [3.082, 6.871, 15.036], [7.88, 0.891, 12.275], [6.034, 1.301, 10.357], [7.638, 5.86, 9.651], [7.746, 10.481, 6.005], [3.649, 1.097, 5.82], [9.071, 6.394, 5.772], [5.006, 4.966, 10.32], [0.566, 4.177, 14.933], [9.815, 1.931, 7.505], [0.899, 1.515, 5.405], [3.422, 5.381, 15.421], [9.45, 4.824, 7.834], [9.256, 0.728, 8.443], [8.181, 7.773, 7.932], [7.981, 8.925, 5.565], [3.929, 2.395, 14.388], [6.052, 1.193, 16.958], [8.751, 1.072, 5.288], [2.887, 8.04, 12.315], [6.502, 9.15, 11.965], [1.23, 3.133, 10.094], [1.903, 9.029, 20.974], [7.145, 9.13, 24.283], [5.26, 7.432, 19.184], [8.895, 6.546, 23.184], [5.392, 1.294, 23.181], [2.062, 2.263, 19.213], [5.393, 6.543, 23.185], [2.036, 1.039, 21.034], [3.46, 4.974, 20.593], [6.846, 6.815, 15.313], [8.74, 2.376, 19.502], [5.595, 8.882, 20.584], [1.892, 10.425, 24.652], [6.788, 3.485, 19.398], [0.148, 5.137, 22.705], [1.88, 6.311, 21.084], [0.144, 9.133, 24.284], [1.893, 6.544, 23.188], [0.14, 10.386, 22.7], [1.678, 3.827, 20.45], [8.918, 1.896, 17.453], [3.641, 10.382, 22.697], [0.144, 3.88, 24.286], [7.144, 2.407, 22.894], [1.891, 2.731, 24.709], [5.365, 5.95, 20.942], [7.284, 5.091, 20.55], [1.844, 7.39, 16.012], [9.691, 4.104, 18.792], [8.895, 7.982, 24.711], [0.29, 6.417, 19.085], [5.393, 10.423, 24.654], [7.295, 10.032, 20.553], [0.144, 7.663, 22.893], [6.737, 9.354, 15.396], [7.184, 0.974, 19.14], [8.891, 10.423, 24.658], [3.702, 10.16, 20.573], [8.895, 1.295, 23.183], [3.644, 9.13, 24.282], [0.212, 10.255, 20.58], [1.893, 7.984, 24.712], [8.638, 0.685, 14.971], [7.22, 6.536, 19.112], [7.145, 10.38, 22.698], [3.643, 7.656, 22.896], [3.593, 8.734, 19.092], [9.024, 8.955, 20.738], [7.756, 9.127, 18.595], [5.362, 2.016, 18.872], [0.143, 2.414, 22.891], [9.108, 7.679, 19.021], [1.484, 3.062, 17.437], [7.144, 7.657, 22.894], [8.89, 5.172, 24.655], [1.89, 7.687, 19.486], [8.861, 0.984, 21.077], [0.186, 1.412, 19.364], [5.394, 2.731, 24.708], [3.64, 5.13, 22.702], [10.496, 4.989, 20.512], [3.994, 3.353, 19.593], [7.141, 5.131, 22.7], [3.642, 2.408, 22.894], [5.391, 5.172, 24.658], [3.642, 3.879, 24.285], [8.895, 2.731, 24.711], [1.891, 1.296, 23.18], [5.348, 1.022, 20.915], [5.394, 7.982, 24.708], [7.144, 3.878, 24.283], [1.893, 5.174, 24.664], [7.328, 6.647, 12.587], [6.169, 4.471, 13.849], [6.472, 4.92, 11.64], [1.192, 10.386, 13.891], [0.131, 0.268, 12.65], [3.67, 10.474, 15.748], [8.014, 4.427, 15.978], [8.934, 6.346, 20.979], [1.462, 1.38, 14.707], [7.546, 0.025, 13.837], [4.661, 1.347, 15.621], [9.678, 7.585, 16.845], [0.347, 8.982, 18.956], [4.416, 7.831, 14.994], [2.571, 3.54, 15.64], [2.525, 6.976, 13.474], [9.98, 3.525, 16.83], [7.828, 0.117, 17.128], [7.496, 5.302, 14.581], [4.112, 2.561, 16.94], [3.539, 6.246, 19.062], [8.919, 4.796, 13.491], [4.368, 9.874, 10.396], [2.619, 9.52, 12.994], [8.86, 3.77, 21.045], [3.583, 0.888, 18.942]]}, "structure_after_r2SCAN": {"cell_angstrom": [10.5, 10.5, 30.0], "elements": "Si O Si Si Si O O O O Si O O Si O O O O O Si O O Si O O Si Si O Si O Si O O O O Si O O Si O Si O O O Si Si O Si Si Si O Si O O O Si O O O O O O O O Si O O O O O Si O O O Hf Hf Hf Hf Hf Hf O Hf O Hf O O O O O Hf Hf O O O O Hf O O O Hf O O O O O Hf O O O O Hf Hf Hf Hf O O O O O O O O Hf O Hf O O O Hf O O O O Hf O O O O Hf O Hf O O Hf O O O Tm Mo O O O O O Mo Mo O O O Tm O Tm Tm Mo O O O O O O O", "tags": "11110110001110111110001100100110001001000111100100111100011001000011011112122121111121212221122221111212121121221211221111211221112211222222122211111111111111111111111111", "positions_angstrom": [[7.965, 8.053, 12.1], [6.252, 0.768, 14.073], [5.451, 8.73, 10.909], [2.181, 7.054, 9.517], [8.864, 7.868, 6.447], [7.527, 3.268, 11.282], [1.276, 5.743, 9.772], [5.533, 2.681, 6.784], [7.373, 4.471, 6.144], [2.384, 2.802, 9.0], [5.989, 7.859, 17.184], [9.56, 4.407, 10.336], [0.598, 7.628, 15.548], [10.433, 10.126, 8.675], [6.199, 8.041, 9.644], [8.702, 1.343, 9.799], [8.636, 8.031, 10.601], [3.39, 1.758, 9.794], [7.689, 7.461, 9.408], [9.747, 3.645, 5.496], [7.304, 3.575, 8.588], [9.928, 2.061, 5.876], [4.568, 7.689, 11.753], [0.607, 9.2, 14.972], [4.35, 5.27, 8.904], [6.373, 3.944, 7.295], [2.145, 7.845, 10.942], [0.784, 9.171, 7.663], [3.167, 4.187, 8.785], [0.322, 5.154, 13.682], [0.91, 4.837, 12.194], [6.188, 0.344, 5.766], [8.029, 0.079, 7.611], [1.421, 7.861, 8.349], [0.641, 4.534, 10.619], [2.064, 2.247, 7.537], [4.922, 0.519, 8.118], [7.547, 1.752, 10.858], [10.311, 8.581, 6.526], [8.949, 4.845, 6.277], [3.718, 6.763, 8.984], [8.79, 8.888, 13.191], [10.742, 6.686, 14.229], [8.512, 4.557, 9.136], [4.698, 0.824, 9.68], [1.906, 10.106, 6.98], [2.13, 1.106, 6.403], [6.184, 7.945, 15.634], [5.07, 1.144, 6.618], [5.334, 5.141, 7.636], [3.434, 6.815, 14.955], [8.037, 0.884, 12.163], [6.069, 1.357, 10.333], [7.61, 5.846, 9.63], [7.746, 10.481, 6.005], [3.649, 1.097, 5.82], [9.071, 6.394, 5.772], [4.998, 4.956, 10.316], [0.951, 4.218, 14.823], [9.815, 1.931, 7.505], [0.899, 1.515, 5.405], [3.832, 5.351, 15.378], [9.45, 4.824, 7.834], [9.256, 0.728, 8.443], [8.181, 7.773, 7.932], [7.981, 8.925, 5.565], [4.263, 2.302, 14.277], [6.418, 1.002, 16.802], [8.751, 1.072, 5.288], [3.053, 7.958, 12.276], [6.659, 9.099, 11.95], [1.203, 3.116, 10.051], [2.391, 8.804, 20.775], [7.66, 8.886, 24.072], [5.753, 7.215, 19.027], [9.41, 6.302, 22.973], [5.907, 1.05, 22.97], [2.552, 2.05, 18.989], [5.908, 6.3, 22.974], [2.538, 0.819, 20.812], [3.953, 4.758, 20.391], [7.196, 6.682, 15.25], [9.226, 2.145, 19.324], [6.081, 8.664, 20.41], [2.406, 10.181, 24.441], [7.282, 3.252, 19.229], [0.663, 4.894, 22.493], [2.372, 6.082, 20.868], [0.659, 8.889, 24.072], [2.408, 6.3, 22.977], [0.655, 10.143, 22.488], [2.168, 3.619, 20.197], [9.381, 1.66, 17.276], [4.156, 10.138, 22.486], [0.659, 3.637, 24.074], [7.659, 2.164, 22.682], [2.406, 2.487, 24.498], [5.872, 5.723, 20.735], [7.792, 4.858, 20.343], [2.193, 7.368, 15.898], [10.096, 3.926, 18.595], [9.41, 7.738, 24.499], [0.776, 6.199, 18.863], [5.908, 10.179, 24.443], [7.8, 9.794, 20.368], [0.659, 7.419, 22.682], [7.1, 9.218, 15.212], [7.675, 0.749, 18.949], [9.406, 10.18, 24.447], [4.178, 9.929, 20.368], [9.41, 1.051, 22.972], [4.159, 8.887, 24.071], [0.711, 10.035, 20.374], [2.408, 7.74, 24.501], [8.908, 0.678, 14.802], [7.698, 6.306, 18.906], [7.66, 10.137, 22.487], [4.158, 7.413, 22.685], [4.076, 8.505, 18.914], [9.525, 8.721, 20.568], [8.215, 8.903, 18.45], [5.85, 1.79, 18.764], [0.658, 2.171, 22.679], [9.578, 7.455, 18.872], [1.875, 2.887, 17.253], [7.659, 7.413, 22.683], [9.405, 4.929, 24.444], [2.372, 7.466, 19.284], [9.363, 0.746, 20.868], [0.682, 1.203, 19.166], [5.908, 2.487, 24.496], [4.154, 4.886, 22.491], [10.995, 4.768, 20.303], [4.491, 3.113, 19.463], [7.656, 4.887, 22.488], [4.157, 2.164, 22.683], [5.906, 4.928, 24.446], [4.157, 3.635, 24.074], [9.41, 2.488, 24.5], [2.406, 1.052, 22.968], [5.847, 0.797, 20.706], [5.909, 7.738, 24.497], [7.658, 3.635, 24.072], [2.408, 4.93, 24.453], [7.487, 6.595, 12.535], [6.431, 4.313, 13.851], [6.449, 4.939, 11.677], [1.438, 10.385, 13.825], [0.383, 0.227, 12.567], [3.907, 10.425, 15.68], [8.286, 4.219, 15.971], [9.435, 6.12, 20.759], [1.724, 1.405, 14.586], [7.8, -0.033, 13.715], [4.961, 1.249, 15.546], [10.029, 7.465, 16.709], [0.834, 8.771, 18.764], [4.766, 7.778, 14.865], [2.955, 3.486, 15.509], [2.828, 6.839, 13.411], [10.362, 3.336, 16.643], [8.23, -0.092, 16.963], [7.772, 5.119, 14.593], [4.485, 2.496, 16.823], [4.046, 6.018, 18.856], [9.217, 4.784, 13.505], [4.465, 9.907, 10.442], [2.827, 9.424, 12.981], [9.38, 3.535, 20.86], [4.076, 0.662, 18.734]]}, "notes_on_the_results": {"known_limit": "Where our DFT code holds a lanthanide's 4f shell in the core, it uses pslibrary's PAW files with an added f projector. That projector was set by agreement with VASP, so a repeat in VASP isn't wholly independent. "}, "run_times": ["melt and quench of 2 cells with the learned potential PET-MAD, 64 runs (170 atoms): 2,460 to 6,256 s each on 4 vCPUs (AMD EPYC, Intel Xeon).", "r²SCAN relaxation in our DFT code, 127 runs (170 atoms): 142 to 1,276 s each on 16 vCPUs (AMD EPYC, Intel Xeon).", "HSE06 single point in our DFT code, 4 runs (170 atoms): 620 to 1,234 s each on 16 vCPUs (AMD EPYC, Intel Xeon)."]}